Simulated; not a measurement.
{"formula": "As", "space_group": "R-3m", "property": "relaxed structure and ground state", "method": {"name": "r²SCAN", "program": "VASP 6.6.1", "in_general": "The crystal is relaxed with density functional theory in VASP, a plane-wave PAW code, using r²SCAN, a meta-GGA functional, with spin. DFT starts from a learned potential's guess (PET-MAD or PET-OMat) where that lies near the starting structure, and from the starting structure too where the guess goes far. A few collinear magnetic orders are tried wherever a moment survives, and the relaxation keeps the starting symmetry unless such an order lowers it. All this is at 0 K, for perfectly ordered crystals, without zero-point energy, spin–orbit coupling, a Hubbard U or long-range dispersion forces. VASP gives the energies, forces and stresses, and our own optimiser moves the atoms and the cell, with the stress corrected for the finite cutoff."}, "caution": "Some of these results are doubtful; see the notes after them.", "structure": {"cell": {"a": 3.589, "c": 15.343}, "sites": [["As", "6c", 0, 0, 0.2113]], "relaxed_in": "r²SCAN", "starting_structure": "a measured one from the Crystallography Open Database", "before_relaxation": {"space_group": "R-3m", "cell": {"a": 3.76, "c": 10.547}, "sites": [["As", "6c", 0, 0, 0.2271]]}}, "values": {"volume_Å3_per_atom": 28.52, "density_g_per_cm3": 4.36, "formation_energy_eV_per_atom": -0.004, "cohesive_energy_eV_per_atom": 2.86, "band_gap_eV": 0.63, "least_direct_gap_eV": 1.26, "magnetic_order": "none"}, "measured": ["Measured at 299 K: a = 3.760 Å and c = 10.547 Å (Schiferl and Barrett, Journal of Applied Crystallography, 1969; COD 9009652). The relaxed volume is 32.5% larger. In the measured cell, the relaxed fractional coordinates put every atom within 0.17 Å of its measured place."], "notes_on_the_results": {"notes": ["Relaxed As: space group R-3m, 2 atoms in the primitive cell, 28.52 Å³ per atom, 4.36 g/cm³", "Neighbours: As has 3 As at 2.48 Å.", "The strongest bonds, judged by their lengths, form layers, and the shortest contact between those is As–As at 4.28 Å.", "DFT ends in this structure both from the starting structure and from a learned potential's guess.", "Formation energy: −0.004 eV per atom, from black As (space group Cmce, not its usual form).", "Magnetism: no moments survive from a start with parallel spins.", "Band gap (r²SCAN): 0.63 eV, indirect, from the zone-boundary point k = (0, 0, 1.5) to a point near k = (0.35, 0, 0.36). The least direct gap is 1.26 eV, at the zone-boundary point k = (0, 0, 1.5). Here k is in the reciprocal axes of the conventional cell."], "on_the_method": {"caveats": ["Its layers, chains or molecules are all but unbound in this functional, so its volume probably depends on where the relaxation stopped."]}}, "run_times": {"this_calculation": ["VASP, r²SCAN single point, 2 runs (2 atoms, spin-polarised, light settings): 15 s (108 k-points) and 20 s (100 k-points) on 4 vCPUs (Intel Xeon).", "The learned potential PET-OMat, finite-difference Hessian to precondition DFT's relaxation, 7 runs (2 atoms): 7 to 10 s each on 4 vCPUs (AMD EPYC), summing to 58 s.", "VASP, r²SCAN relaxation, 7 runs (2 atoms): from 31 s (100 k-points, 3 steps) to 2.6 min (200 k-points, 11 steps) on 4 vCPUs (Intel Xeon), summing to 8.0 min.", "VASP, r²SCAN single point with band energies (2 atoms, 338 k-points, bands at 239 k-points): 59 s on 4 vCPUs (Intel Xeon).", "Together these used 42 vCPU-minutes."]}}